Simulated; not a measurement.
{"formula": "FeRh2O6", "space_group": "P-31m", "property": "magnetocrystalline anisotropy and orbital moments", "method": {"name": "r²SCAN with spin–orbit coupling, by second variation with a local stand-in for r²SCAN's exchange–correlation kernel in the spins' response", "program": "dft", "known_error": "On 20 ferromagnetic metals in our tests, given their measured structures and orders, it had the measured easy direction for 15 and the anisotropy constant within a factor of two for 10, but another order can reverse its sign."}, "notes": ["These values belong to the calculated collinear order, which may well not be the real one, and another order would have others.", "The finest k-mesh has 4,608 points, with 63 empty bands and a smearing of 0.1 eV.", "In the calculated order, spins are parallel out to 2.88 Å, and opposed in all of the Fe–Rh pairs at 3.60 Å and in none of the Fe–Fe pairs at 4.33 Å. The real crystal's pattern can be another.", "The remaining notes are on the crystal's structure and ground state.", "r²SCAN+U can choose the wrong magnetic order, or give one to a crystal that really has none."], "caution": "The crystal's structure or ground state is in some doubt; see the notes after the results.", "structure": {"cell": {"a": 4.991, "c": 4.325}, "sites": [["Fe", "1a", 0, 0, 0], ["Rh", "2d", "1/3", "2/3", 0.5], ["O", "6k", 0.3435, 0, 0.2512]], "relaxed_in": "r²SCAN+U (U = 2.5 eV on Fe)", "starting_structure": "a calculated one from the Alexandria database"}, "values": {"anisotropy_constant_MJ_per_m3": null}, "ground_state": {"method": "r²SCAN+U", "program": "dft", "energy_above_hull_meV_per_atom": 137, "magnetic_order": "ferrimagnetic", "kind_of_order_is_decided_in_this_method": false}, "notes_on_the_results": {"notes": ["None of the figures below is given as a value, since it is an oxide or a halide that comes out as a metal, which is often false and then spoils the anisotropy.", "Spin–orbit coupling is added to the collinear state by second variation. In r²SCAN the spin moments within atomic spheres are Fe 3.73, Rh −0.54, O −0.11 μB. This calculation leaves out the U, so its moments and gap differ from the ground state's. The net spin moment gives μ₀M = 0.25 T. The magnetic atoms are taken to be those of Fe and Rh.", "The spins come out lying in the plane at right angles to c. Along c they cost 1.30 meV per magnetic atom more, so K = −6.70 MJ/m³, to within about 0.29 from the k-points and their smearing.", "Orbital moments within atomic spheres, in second variation, with the spins along c and then along [1 −1 0], and positive where parallel to the atom's spin: Fe 0.018 and 0.030; Rh 0.041 and 0.066; O 0.007 and 0.009 μB.", "The remaining notes are on the crystal's structure and ground state.", "The magnetic order is undecided, since the lowest states are too close to rank with confidence.", "The Rh ions lie on a symmetry axis and, by a rough count from the net moment, may have their d level partly filled. Uniform strains that split it led to no clearly lower state, but no run started from a Jahn–Teller distortion that alternates from ion to ion. So r²SCAN+U could have missed a gap that needs such a distortion, or an order of the orbitals or charges.", "The crystal comes out as a metal with its U, which suits insulators: a U favours moments, and an order of charges or orbitals that would open a gap can be missed.", "The ground state leaves out spin–orbit coupling, which is strong on Rh, and can change or remove the moments, and with them the order and any gap."]}, "run_times": {"this_property": ["r²SCAN single point with force-theorem magnetic anisotropy, 2 runs (9 atoms, 576 k-points, spin-polarised): 23 s and 53 s (4,608-point k-mesh for the non-self-consistent bands) on 16 vCPUs (AMD EPYC).", "pymatgen, Ewald sums of magnetic dipoles: 1 s on 4 vCPUs (AMD EPYC).", "Together these used 20 vCPU-minutes."]}}